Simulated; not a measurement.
{"formula": "Zr3InS", "space_group": "C2/m", "property": "relaxed structure and formation energy", "method": {"name": "r²SCAN", "program": "dft", "known_error": "On compounds other than oxides and halides in our tests, it missed measured formation enthalpies by 0.06 eV per atom and volumes by 1.6% on average. Its competing phases and elements may have used any of our builds. Put on one zero, their energies agreed within 0.13 meV per atom in nine of ten, but about one magnetic run in fifty ended in another state."}, "notes": ["A learned potential took the relaxation's first steps, and DFT finished it. No distortion of lower symmetry was looked for, except any that an order of spins or orbitals brings, so the crystal may be unstable against one.", "The hull is built from a list of measured and predicted phases of these elements, in the same method. Most of those were relaxed by a learned potential and then loosely by DFT, which in a few left the potential's cell as it was.", "In our tests the cohesive energies of 22 transition metals missed by 0.4 eV per atom on average, and a compound carries its elements' errors in proportion.", "The states at the Fermi level are averaged over about 0.1 eV.", "A label such as Zr1 counts that element's sites, in the structure's order."], "structure": {"cell": {"a": 14.052, "b": 3.61, "c": 8.363, "beta": 95.3}, "sites": [["Zr", "4i", 0.0351, 0, 0.2543], ["Zr", "4i", 0.2545, 0, 0.6626], ["Zr", "4i", 0.3788, 0, 0.0508], ["In", "4i", 0.4056, 0, 0.4371], ["S", "4i", 0.1967, 0, 0.1351]], "relaxed_in": "r²SCAN", "before_relaxation": {"source": "a calculated one from the Alexandria database", "space_group": "C2/m", "cell": {"a": 14.094, "b": 3.642, "c": 8.34, "beta": 95.34}, "sites": [["Zr", "4i", 0.0349, 0, 0.2528], ["Zr", "4i", 0.2547, 0, 0.6635], ["Zr", "4i", 0.3791, 0, 0.0498], ["In", "4i", 0.4054, 0, 0.4359], ["S", "4i", 0.1968, 0, 0.1348]]}}, "values": {"formation_energy_eV_per_atom": -0.913, "energy_above_hull_meV_per_atom": 54, "cohesive_energy_eV_per_atom": 5.4, "band_gap_eV": 0.0, "states_at_fermi_level_per_eV_per_atom": 0.48, "unenhanced_sommerfeld_coefficient_mJ_per_K2_per_mol_of_atoms": 1.13, "density_g_per_cm3": 6.61, "volume_Å3_per_atom": 21.12, "magnetic_order": "none", "dimensions_of_bonding": 3, "is_polar": false, "nearest_neighbours_Å": {"Zr–S": 2.52, "In–In": 2.76}, "neighbours": {"Zr1": "1 S at 2.56 Å, 4 In (2 at 3.07 and 2 at 3.20 Å) and 8 Zr at 3.21 to 3.61 Å", "Zr2": "2 S at 2.52 Å (91° apart), 3 In (2 at 2.94 and 1 at 2.97 Å) and 9 Zr at 3.26 to 3.65 Å", "Zr3": "3 S (2 at 2.55 and 1 at 2.72 Å), 10 Zr at 3.21 to 3.65 Å and 1 In at 3.22 Å", "In": "1 In at 2.76 Å and 8 Zr at 2.94 to 3.22 Å", "S": "6 Zr at 2.52 to 2.72 Å [SZr₆ octahedron, angles 84 to 101°]"}, "lowest_mixture_of_other_formulas": [{"formula": "Zr5In3S", "space_group": "P6_3/mcm", "share_of_atoms": 0.36, "formation_energy_eV_per_atom": -0.768, "structure_is_by_analogy": true}, {"formula": "Zr3In", "space_group": "Pm-3m", "share_of_atoms": 0.32, "formation_energy_eV_per_atom": -0.298, "structure_is_from": "the Materials Project"}, {"formula": "ZrS", "space_group": "P-6m2", "share_of_atoms": 0.32, "formation_energy_eV_per_atom": -1.859, "structure_is_by_analogy": true}], "energy_above_that_mixture_meV_per_atom": 54}, "notes_on_the_results": {"notes": ["Through its 1 S, Zr1 shares corners with 5 Zr (Zr–S–Zr 84 to 172°). Through its 2 S, Zr2 shares an edge with 1 Zr, and corners with 8 Zr (Zr–S–Zr 86 to 171°). Through its 3 S, Zr3 shares edges with 3 Zr, and corners with 9 Zr (Zr–S–Zr 84 to 172°). That count leaves out In.", "The formation energy is relative to ω-Zr (lower in r²SCAN than its usual form), tetragonal In and orthorhombic S₈.", "Another structure of this formula, one from Alexandria in space group Cmcm, lies 46 meV per atom below the crystal. That structure has a formation energy of −0.959 eV per atom and 21.1 Å³ per atom, and is listed with 10 atoms in its primitive cell. On its own mesh of k-points, that structure's gap is zero in r²SCAN.", "No lower state came from starting with parallel spins."]}, "run_times": {"relaxation_and_ground_state": ["The learned potential PET-MAD, first guess at the structure, which DFT may not use (10 atoms): 14 s on 4 vCPUs (AMD EPYC).", "r²SCAN single point, 2 runs (10 atoms): 17 s (150 k-points, light settings) and 23 s (60 k-points, spin-polarised) on 4 vCPUs (Intel Xeon).", "r²SCAN single point, 3 runs (10 atoms): from 10 s (450 k-points) to 14 s (150 k-points, spin-polarised, light settings) on 16 vCPUs (Intel Xeon), summing to 35 s.", "r²SCAN relaxation (10 atoms, 200 k-points, 7 steps): 16 s on 16 vCPUs (Intel Xeon).", "r²SCAN single point with band energies (10 atoms, 240 k-points, bands at 301 k-points): 20 s on 16 vCPUs (Intel Xeon).", "Together these used 23 vCPU-minutes."]}}